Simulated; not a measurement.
{"material": "amorphous Ge₂₉Se₃₈Te₃₃", "family": "selector and phase-change alloys", "design": {"base": "Ge", "second": "Te", "second_percent": 33, "third": "Se", "third_percent": 38, "fourth": null, "fourth_percent": 0}, "nominal_atomic_percent": {"Ge": 29.0, "Se": 38.0, "Te": 33.0}, "method": "A learned potential (a NEP) cooled 6 melts of about 100 atoms (starting temperature 1200 K) at 0.7 K/ps, under 0.3 GPa, and another, PET-MAD, annealed them. r²SCAN+rVV10 then relaxed each glass's atoms and volume at 0 K. The melts were cooled under a load, which was chosen to bring six trial glasses near their measured densities. So fast a quench leaves more disorder than a real glass has, and the composition may really crystallise or unmix. VASP then calculated the cells in r²SCAN+rVV10 at one k-point, without spin. A cell counts as relaxed if no force is over 0.15 eV/Å. A learned potential proposes how the ions follow a strain or a field, and directions in which it slides are pinned. That can leave one cell's modulus a fifth too high. The moduli are Voigt's averages, an upper bound. Neighbours are counted within 0.4 Å of the sum of their covalent radii but not across four-membered rings, and their means are over the atoms. The mean bond length averages each kind of bond's median. The formation energy is from the elements' crystals and molecules, whose runs had their own cutoff and k-meshes, with no correction. The electrons' responses are plain r²SCAN's. The spectrum is of independent electrons on a finer mesh, with the empty bands raised by HSE06's shift. Tauc's line is fitted where α is 100,000 to 400,000 per cm. The index is at 1550 nm, from that spectrum alone. The index leaves out the defects' absorption, below the Tauc gap or under 0.25 eV in r²SCAN. A nearly gapless cell's index can be a fifth from the others'.", "check_against_measurements": {"summary": "Against measurements on chalcogenide films and glasses, this method's mean error, and its root-mean-square error in a change, were: density 3% low and 4% (32 cases, and 1 with no value); Young's modulus 14% low and 20% (32 cases); index 7% high and 11% (18 cases); dielectric constant κ 4% high and 24% (8 cases, and 2 with no value); Tauc gap 22% low and 29% (27 cases). Over amorphous materials of all sorts, they were 1% high and 2% for 50 bond lengths, and 1% high and 13% for 53 coordination numbers. Between like materials the Tauc gap did no better than predicting no change. There were too few cases to judge dielectric constant κ. No formation energy or thermal conductivity was compared.", "properties": {"density": {"bar": "met", "least_change_taken_as_resolved": "10%"}, "Young's modulus": {"bar": "missed, with an error in a change of 20%, against a bar of 13% and 44% for predicting no change", "least_change_taken_as_resolved": "22%"}, "refractive index": {"bar": "missed, with an error in a change of 11%, against a bar of 3.5% and 22% for predicting no change", "least_change_taken_as_resolved": "13%"}, "mean bond length": {"bar": "missed, with an error in a change of 2.7% among films, against a bar of 2% and 22% for predicting no change", "least_change_taken_as_resolved": "4%"}, "mean coordination number": {"bar": "missed, with an error in a change of 13% (15% among films), against a bar of 10% and 69% for predicting no change", "least_change_taken_as_resolved": "17%"}}, "failed": {"Tauc gap, between like materials": "an error in a change of 29%, against a bar of 9% and 24% for predicting no change"}}, "remarks": ["Tauc's line is fitted to the cells' mean r²SCAN spectrum of independent electrons, raised by that much, where α is 100,000 to 400,000 cm⁻¹."], "density_g_per_cm3": {"mean": 4.821, "standard_error": 0.024, "cells": 6}, "youngs_modulus_gpa": {"mean": 17.327, "standard_error": 0.71, "cells": 6}, "refractive_index": {"mean": 3.172, "standard_error": 0.057, "cells": 4}, "static_dielectric_constant": {"mean": 13.879, "standard_error": 1.462, "cells": 2}, "tauc_gap_ev": {"mean": 0.932, "standard_error": 0.004, "cells": 4}, "mean_coordination": {"mean": 2.603, "standard_error": 0.013, "cells": 6}, "mean_bond_length_angstrom": {"mean": 2.509, "standard_error": 0.002, "cells": 6}, "formation_energy_ev_per_atom": {"mean": -0.08, "standard_error": 0.002, "cells": 6}, "reuss_lower_bound_on_youngs_modulus_gpa": 14.55, "neighbours": {"Ge": {"Ge": {"number": 0.069, "median_distance_angstrom": 2.52}, "Se": {"number": 2.5, "median_distance_angstrom": 2.39}, "Te": {"number": 1.264, "median_distance_angstrom": 2.622}}, "Se": {"Ge": {"number": 1.908, "median_distance_angstrom": 2.39}, "Te": {"number": 0.136, "median_distance_angstrom": 2.571}}, "Te": {"Ge": {"number": 1.111, "median_distance_angstrom": 2.622}, "Se": {"number": 0.157, "median_distance_angstrom": 2.571}, "Te": {"number": 0.899, "median_distance_angstrom": 2.787}}}, "spectrum": {"note": "Near and below the gap it includes the defect states that so fast a quench leaves.", "photon_energy_ev": [0.4, 0.9, 1.4, 1.9, 2.4, 2.9, 3.4, 3.9], "epsilon_2": [0.0, 0.082, 2.243, 5.571, 7.699, 8.604, 8.296, 7.781]}, "notes_on_the_results": {"remarks": ["Cell 2 gave no response to a field. Its Born charges missed their sum rule by over 0.1 e an atom, as a stalled run's can, and it is left out.", "Cell 4 gave no response to a field. Its Born charges missed their sum rule by over 0.1 e an atom, as a stalled run's can, and it is left out.", "HSE06's highest filled and lowest empty levels at Γ, which may be a defect's, lie 1.28, 0.96, 0.93, 1.07 eV apart in the cells. It puts the six levels on each side of the gap 0.44 eV further apart, on average, than r²SCAN does.", "The cells' own indices are 3.040, 3.115, 3.230, 3.297, and those cells' mean density is 4.796 g/cm³."]}, "run_times": ["melt and quench on a learned NEP in LAMMPS, and an anneal on PET-MAD-S 1.6, 6 runs (100 atoms): 903 to 1,177 s each on 4 vCPUs (AMD EPYC).", "r²SCAN+rVV10 relaxation in VASP, 6 runs (100 atoms): 433 to 1,400 s each on 16 vCPUs (AMD EPYC, Intel Xeon).", "r²SCAN response to a field in VASP, 4 runs (100 atoms): 3,098 to 6,825 s each on 16 vCPUs (AMD EPYC, Intel Xeon).", "r²SCAN+rVV10 force constants in VASP, 2 runs (100 atoms): 375 to 808 s each on 16 vCPUs (AMD EPYC).", "r²SCAN+rVV10 elastic constants in VASP, 6 runs (100 atoms): 891 to 2,380 s each on 16 vCPUs (AMD EPYC).", "HSE06 levels in VASP, 4 runs (100 atoms): 205 to 265 s each on 16 vCPUs (AMD EPYC, Intel Xeon).", "r²SCAN optical spectrum in VASP, 4 runs (100 atoms): 709 to 1,191 s each on 16 vCPUs (AMD EPYC)."]}